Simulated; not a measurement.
{"formula": "Cs2Ac2PuO6", "space_group": "C2/m", "property": "Bader charges", "method": {"name": "r²SCAN+U (U = 1 eV on Pu), with Bader's analysis of the density", "program": "our DFT code", "known_error": "In our tests on over 100 crystals, our DFT code's and VASP's mean charges of an element differed by 0.01 e in the median, and by about 0.3 e at most, in perchlorates, where our DFT code's match a calculation with all the electrons."}, "notes": ["A Bader charge is not an oxidation state: in a salt it's usually smaller, and in an alloy it also counts how the atoms share the space.", "Our own script averages the atoms' charges, and gives any maximum of the density on a bond between two like atoms of a non-metal or metalloid to those atoms.", "The values leave out spin–orbit coupling.", "The remaining notes are on the crystal's structure and ground state.", "With spin–orbit coupling a gap in r²SCAN+U is usually too narrow, so it needn't be nearer the real one than the gap without.", "r²SCAN+U can choose the wrong magnetic order, or give one to a crystal that really has none."], "caution": "The crystal's structure or ground state is in some doubt; see the notes after the results.", "values": {"mean_charges_e": {"Cs": 0.82, "Ac": 2.2, "Pu": 2.37, "O": -1.4}, "mean_basin_volumes_Å3": {"Cs": 35.7, "Ac": 23.4, "Pu": 17.1, "O": 18.1}}, "structure": {"cell": {"a": 6.56, "b": 11.247, "c": 7.275, "beta": 105.86}, "sites": [["Cs", "4g", 0, 0.1654, 0], ["Ac", "4h", 0, 0.3346, 0.5], ["Pu", "2c", 0, 0, 0.5], ["O", "4i", 0.2424, 0, 0.3372], ["O", "8j", 0.1982, 0.1573, 0.6573]], "relaxed_in": "r²SCAN+U (U = 1 eV on Pu)", "starting_structure": "a calculated one from the Alexandria database"}, "ground_state": {"method": "r²SCAN+U", "program": "our DFT code", "energy_above_hull_meV_per_atom": 48, "magnetic_order": "ferromagnetic", "kind_of_order_is_decided_in_this_method": false}, "notes_on_the_results": {"notes": ["The basins leave out 5% of the cell, where the density is under 0.001 electrons per bohr³.", "The remaining notes are on the crystal's structure and ground state.", "The ground state's moments on plutonium are the spins alone, without the orbital moments that spin–orbit coupling brings. The real moments on plutonium, and their order, may be quite different, or they may vanish.", "The magnetic order is undecided, since the lowest states are too close to rank with confidence."]}, "run_times": {"this_property": ["Our DFT code, r²SCAN+U single point with Bader charges (11 atoms, 192 k-points, spin-polarised): 56 s on 16 vCPUs (Intel Xeon)."]}}